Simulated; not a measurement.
{"formula": "C6H13Cl3CoN2", "space_group": "P2_1", "property": "band gap", "method": {"name": "HSE06, without phonons or spin–orbit coupling", "program": "dft", "known_error": "In our tests on 44 magnetic insulators of 3d metals, HSE06 missed the measured gap, mostly an edge of absorption, by 0.7 eV on average, and was usually too wide."}, "notes": ["The least direct gap is taken within one spin.", "Excitations within a partly filled d shell can absorb light far below this gap.", "Coordinates of k are in the reciprocal axes of the conventional cell.", "The remaining notes are on the crystal's structure and ground state.", "r²SCAN+rVV10 can choose the wrong magnetic order, or give one to a crystal that really has none."], "caution": "The crystal's structure or ground state is in some doubt; see the notes after the results.", "structure": {"cell": {"a": 6.657, "b": 12.333, "c": 6.821, "beta": 117.36}, "sites": [["N", "2a", 0.0175, 0, 0.287], ["N", "2a", 0.233, 0.3386, 0.7565], ["H", "2a", 0.0232, 0.9426, 0.0013], ["H", "2a", 0.0329, 0.7683, 0.5233], ["H", "2a", 0.0447, 0.7486, 0.2701], ["H", "2a", 0.0526, 0.5616, 0.4644], ["H", "2a", 0.1235, 0.0654, 0.3082], ["H", "2a", 0.1867, 0.5424, 0.0436], ["H", "2a", 0.2549, 0.3106, 0.0693], ["H", "2a", 0.2326, 0.9319, 0.5932], ["H", "2a", 0.2583, 0.5925, 0.7398], ["H", "2a", 0.2359, 0.3969, 0.4705], ["H", "2a", 0.2943, 0.8947, 0.374], ["H", "2a", 0.447, 0.4086, 0.0599], ["H", "2a", 0.4615, 0.4444, 0.7224], ["Co", "2a", 0.4428, 0.2096, 0.8001], ["C", "2a", 0.0082, 0.8067, 0.3698], ["C", "2a", 0.1045, 0.4693, 0.9519], ["C", "2a", 0.1488, 0.5298, 0.6309], ["C", "2a", 0.1603, 0.9072, 0.4207], ["C", "2a", 0.2736, 0.3789, 0.9771], ["C", "2a", 0.281, 0.4269, 0.6361], ["Cl", "2a", 0.2084, 0.763, 0.9582], ["Cl", "2a", 0.2969, 0.078, 0.9203], ["Cl", "2a", 0.4345, 0.1668, 0.4767]], "relaxed_in": "r²SCAN+rVV10", "starting_structure": "a measured one from the Crystallography Open Database"}, "values": {"band_gap_eV": 4.7, "gap_type": "indirect", "valence_top_at": "zone-boundary point k = (0.5, 0, 0)", "conduction_bottom_at": "zone-boundary point k = (0, 0, 0.5)", "least_direct_gap_eV": 4.73, "least_direct_gap_at": "zone-boundary point k = (0.5, 0, 0)"}, "ground_state": {"method": "r²SCAN+rVV10", "program": "dft", "energy_above_hull_meV_per_atom": 145, "band_gap_eV": 2.14, "magnetic_order": "ferromagnetic", "kind_of_order_is_decided_in_this_method": false}, "notes_on_the_results": {"notes": ["Both edges belong to the minority spin.", "The remaining notes are on the crystal's structure and ground state.", "The magnetic order is undecided, since the lowest states are too close to rank with confidence.", "The gap depends on the order: in r²SCAN+rVV10 and on the same k-points, another state, with opposed spins and no net moment, has a gap that is 0.06 eV wider."]}, "run_times": {"this_property": ["HSE06 single point with band energies (50 atoms, 18 k-points, bands at 8 k-points, spin-polarised): 2.2 min on 16 vCPUs (AMD EPYC)."]}}